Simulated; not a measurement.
{"material": "amorphous SiO₂/largely crystalline HfO₂ with an oxide layer of 75% Sn and 25% Y", "family": "dipole layers between amorphous silica and largely crystalline hafnia", "design": {"dopant": "Sn", "codopant": "Y", "share": 25}, "added_cations_1e14_per_cm2": {"Sn": 5.44, "Y": 1.81}, "method": "Learned potentials made this structure. NEP89 quenched the two films, and PET-MAD relaxed them, and then, with every mass set to 25 u, melted the middle of the stack at 5000 K, held it at 3200 K for 4.5 ps, cooled it to 1400 K in 9 ps and then to 100 K, and relaxed it. r²SCAN at 500 eV (PAW, Γ point, dipole correction) then relaxed it for up to 12 steps, towards 0.12 eV/Å. Atoms tagged 0 stayed where the potentials put them, and those tagged 2 moved as one body. The undoped stacks' and crystalline oxides' values were calculated beforehand in the DFT code, with the same PAW files. A threshold shift is the vacuum step of a blank, which is the same stack with a layer of HfO₂, less this stack's.", "check_against_measurements": "This method missed its check: for six elements, differences between mean shifts were 0.32 V off, where 0.25 was allowed and predicting no change gives 0.44. That supports a large change's direction, and not its size. The other quantities are unchecked. No measured shift was compared for Sn. Measured with Y alone, in other stacks: −0.14 V for 0.1 nm of its oxide, and −0.22 V for 0.7 nm (Zheng et al., IEEE Transactions on Electron Devices, 2022).", "limits": "There is no silicon channel, gate metal or fixed charge, and the layer was put at the interface by hand. The potentials have no explicit long-range electrostatics. PET-MAD's energies favour large dipoles more than r²SCAN's do, so it probably exaggerates differences between layers. The slab's free faces can set its gap. The melt's height is fixed by an assumed volume for each oxide, which the added thickness mostly repeats.", "note": "This is one small glass. Its step scatters from glass to glass by 0.6 to 1.2 V, depending on the layer, so only the mean of many is a prediction. A state's shares are as the DFT code divides it among the atoms, and another division would give other shares.", "zero_of_the_shifts": "The blank only adds HfO₂ to HfO₂, which should shift nothing, yet its vacuum step lies 0.26 ± 0.05 V from that of the stack with no layer, for an unknown cause. So the zero of these shifts is unsure by about that much, and those from the blank were mostly more negative than the measured ones. This layer's mean shift is negative from the blank and positive from the stack with no layer, so the calculation doesn't show which way it moves a threshold.", "threshold_shift_of_all_cells_V": {"mean": -0.056, "standard_error": 0.067, "cells": 123, "mean_from_the_stack_with_no_layer": 0.187}, "r2SCAN": {"vacuum_step_hafnia_less_silica_eV": -1.028, "slab_gap_eV": 2.676, "highest_filled_state_shares": {"O": 0.95, "Si": 0.0, "Hf": 0.05, "Sn": 0.0, "Y": 0.0}, "lowest_empty_state_shares": {"O": 0.59, "Si": 0.02, "Hf": 0.05, "Sn": 0.33, "Y": 0.01}, "threshold_shift_V": -0.617, "largest_force_left_eV_per_angstrom": 0.065, "dopants": {"Sn": {"effective_coordination_number": 5.18, "oxygen_bond_angstrom": 2.032, "share_of_its_oxygens_on_Si": 0.27, "share_of_its_oxygens_on_Hf": 0.73}, "Y": {"effective_coordination_number": 5.26, "oxygen_bond_angstrom": 2.302, "share_of_its_oxygens_on_Si": 0.7, "share_of_its_oxygens_on_Hf": 0.2}}, "Si_O_Si_bridges": 42, "oxygens_on_one_Si": 12, "O_O_bonds": 0}, "structure_from_the_learned_potentials": {"cell_angstrom": [10.5, 10.5, 29.0], "elements": "O O O O O O Si Si Si O O O Si O Si Si Si Si O O O O O Si O O O Si O O Si O O O Si O O O Si O O Si O O O O O Si Si O Si O O O O O Si O O Si O Si O Si Si Si O O Si O O O O Hf Hf O Hf Hf O O Hf O O O Hf O O O O O O O Hf O Hf O O O O O Hf Hf O O O Hf Hf Hf O Hf O Hf O O O Hf O Hf O O O O O Hf O O O O O Hf O O Hf O Hf O O O Hf O O Hf Hf O O O O O Sn O Sn O O Sn O Sn O O Y Y Sn Sn O O O O O", "tags": "11001100000011010001100001110101101101101100000100001011100001010101011112222112122221212122212121222122211211112112121221211112221211111111221211111111111111111111111", "positions_angstrom": [[0.722, 5.793, 11.898], [3.127, 5.768, 10.688], [2.245, 6.961, 5.841], [9.739, 0.756, 5.054], [0.367, 1.446, 10.784], [7.205, 10.221, 9.973], [4.377, 3.445, 6.622], [8.325, 4.834, 6.403], [2.793, 5.748, 6.769], [3.972, 4.904, 5.99], [1.731, 2.239, 8.693], [9.006, 8.667, 5.382], [3.511, 9.533, 10.99], [4.01, 9.471, 12.592], [6.05, 4.673, 8.631], [7.819, 10.285, 11.507], [5.438, 9.182, 6.459], [8.047, 7.608, 6.179], [8.058, 1.578, 6.825], [2.647, 2.795, 11.06], [3.739, 8.14, 10.202], [2.16, 9.079, 7.592], [0.265, 2.458, 6.631], [9.608, 6.411, 8.414], [4.755, 3.789, 8.183], [6.792, 3.957, 9.874], [2.447, 7.251, 12.919], [0.39, 10.353, 10.926], [3.973, 8.956, 5.783], [9.072, 4.336, 12.147], [6.451, 1.424, 6.703], [7.444, 2.661, 16.953], [2.841, 4.555, 12.977], [10.213, 9.863, 7.262], [10.078, 5.005, 11.061], [0.36, 3.914, 10.157], [1.187, 9.284, 5.184], [5.462, 6.084, 9.322], [3.159, 2.985, 12.592], [9.506, 5.06, 7.515], [9.408, 6.035, 9.982], [2.324, 5.836, 12.101], [5.422, 9.258, 8.102], [1.712, 4.614, 7.241], [3.032, 2.526, 6.509], [6.487, 8.022, 6.052], [5.645, 2.652, 5.991], [3.95, 6.632, 9.569], [9.346, 2.083, 5.965], [3.34, 6.514, 8.082], [2.411, 8.58, 6.056], [6.914, 4.845, 7.25], [7.281, 1.217, 12.142], [8.411, 7.38, 7.788], [0.258, 9.435, 9.643], [7.03, 9.132, 12.333], [1.304, 2.616, 10.193], [0.404, 7.352, 8.185], [8.251, 6.157, 5.466], [1.647, 2.975, 7.263], [6.047, 0.08, 5.899], [3.668, 8.1, 13.539], [5.942, 1.275, 8.236], [6.759, 3.615, 15.808], [10.173, 9.781, 5.64], [5.798, 10.445, 9.168], [8.738, 3.546, 5.481], [4.55, 0.074, 10.269], [0.667, 8.96, 8.205], [4.68, 6.549, 18.895], [1.97, 9.992, 11.289], [2.215, 1.96, 13.471], [2.325, 4.26, 20.301], [2.218, 4.403, 22.413], [9.215, 4.397, 22.419], [0.466, 0.261, 22.122], [0.471, 6.986, 23.515], [7.388, 3.102, 19.725], [5.653, 9.535, 20.325], [7.469, 5.512, 22.135], [7.459, 9.618, 19.308], [7.469, 0.263, 22.128], [5.72, 5.843, 23.946], [0.45, 2.983, 21.931], [3.967, 1.733, 23.514], [9.211, 4.005, 20.216], [2.216, 0.593, 23.932], [2.149, 0.729, 16.232], [5.715, 3.031, 23.899], [7.293, 5.147, 16.069], [2.226, 8.286, 23.878], [3.985, 8.235, 21.926], [0.462, 1.735, 23.514], [5.992, 8.676, 18.081], [3.976, 6.988, 23.514], [8.36, 9.811, 17.309], [9.222, 8.284, 23.892], [3.458, 9.046, 17.671], [2.222, 5.846, 23.938], [2.21, 3.033, 23.881], [5.721, 9.648, 22.41], [9.275, 5.606, 18.663], [9.218, 0.588, 23.939], [3.971, 0.263, 22.12], [5.726, 8.285, 23.889], [8.809, 1.266, 17.199], [5.144, 9.192, 16.329], [5.721, 4.397, 22.422], [7.334, 4.879, 18.681], [3.817, 2.575, 19.828], [3.646, 3.714, 18.166], [3.883, 2.126, 16.718], [5.713, 0.588, 23.937], [4.853, 0.658, 15.63], [2.101, 3.296, 16.028], [7.465, 1.734, 23.521], [0.666, 4.552, 18.314], [9.217, 9.647, 22.412], [3.416, 8.705, 15.038], [9.224, 5.841, 23.943], [3.975, 2.984, 21.933], [9.942, 6.762, 19.956], [3.973, 5.51, 22.13], [3.95, 8.509, 19.633], [10.356, 4.31, 14.823], [2.447, 6.17, 16.859], [2.047, 1.703, 19.834], [9.209, 3.031, 23.897], [7.463, 2.981, 21.936], [2.219, 9.652, 22.406], [9.273, 9.466, 20.207], [0.468, 5.509, 22.129], [9.386, 8.168, 16.449], [0.458, 8.778, 17.873], [0.641, 3.016, 19.783], [8.123, 7.319, 18.061], [5.698, 7.263, 15.942], [6.46, 9.413, 14.782], [2.902, 5.55, 18.715], [5.623, 3.647, 20.286], [0.465, 8.234, 21.929], [7.474, 6.988, 23.521], [6.345, 6.499, 17.631], [7.475, 8.232, 21.931], [4.938, 7.188, 13.327], [10.038, 2.02, 18.448], [10.015, 6.257, 16.806], [7.509, 1.122, 19.139], [1.048, 1.948, 15.036], [7.418, 3.364, 14.313], [0.571, 8.385, 19.858], [9.454, 10.077, 11.676], [4.504, 1.341, 18.411], [6.796, 7.664, 13.781], [2.27, 7.154, 19.693], [1.012, 4.985, 16.303], [0.378, 8.833, 15.31], [9.778, 1.362, 15.463], [5.593, 0.516, 13.485], [6.893, 3.546, 11.948], [1.89, 9.232, 16.47], [8.609, 5.142, 14.239], [4.729, 2.575, 12.72], [7.172, 5.816, 13.035], [8.562, 7.252, 14.764], [5.177, 3.404, 15.871], [2.264, 9.523, 20.287]]}, "structure_after_r2SCAN": {"cell_angstrom": [10.5, 10.5, 29.0], "elements": "O O O O O O Si Si Si O O O Si O Si Si Si Si O O O O O Si O O O Si O O Si O O O Si O O O Si O O Si O O O O O Si Si O Si O O O O O Si O O Si O Si O Si Si Si O O Si O O O O Hf Hf O Hf Hf O O Hf O O O Hf O O O O O O O Hf O Hf O O O O O Hf Hf O O O Hf Hf Hf O Hf O Hf O O O Hf O Hf O O O O O Hf O O O O O Hf O O Hf O Hf O O O Hf O O Hf Hf O O O O O Sn O Sn O O Sn O Sn O O Y Y Sn Sn O O O O O", "tags": "11001100000011010001100001110101101101101100000100001011100001010101011112222112122221212122212121222122211211112112121221211112221211111111221211111111111111111111111", "positions_angstrom": [[0.88, 5.892, 11.888], [3.259, 5.765, 10.679], [2.245, 6.961, 5.841], [9.739, 0.756, 5.054], [0.566, 1.516, 10.897], [7.348, 10.22, 9.844], [4.377, 3.445, 6.622], [8.325, 4.834, 6.403], [2.793, 5.748, 6.769], [3.972, 4.904, 5.99], [1.731, 2.239, 8.693], [9.006, 8.667, 5.382], [3.626, 9.523, 10.966], [4.181, 9.409, 12.526], [6.05, 4.673, 8.631], [7.98, 10.231, 11.382], [5.438, 9.182, 6.459], [8.047, 7.608, 6.179], [8.058, 1.578, 6.825], [2.898, 2.814, 10.953], [3.79, 8.151, 10.147], [2.16, 9.079, 7.592], [0.265, 2.458, 6.631], [9.608, 6.411, 8.414], [4.755, 3.789, 8.183], [6.829, 3.978, 9.858], [2.696, 7.182, 12.983], [0.545, 10.409, 10.94], [3.973, 8.956, 5.783], [9.341, 4.303, 12.088], [6.451, 1.424, 6.703], [7.93, 2.713, 16.903], [2.988, 4.514, 12.929], [10.213, 9.863, 7.262], [10.285, 5.059, 11.024], [0.619, 4.005, 10.143], [1.187, 9.284, 5.184], [5.516, 6.116, 9.264], [3.446, 2.996, 12.472], [9.506, 5.06, 7.515], [9.5, 6.038, 9.986], [2.486, 5.83, 12.098], [5.422, 9.258, 8.102], [1.712, 4.614, 7.241], [3.032, 2.526, 6.509], [6.487, 8.022, 6.052], [5.645, 2.652, 5.991], [4.012, 6.647, 9.535], [9.346, 2.083, 5.965], [3.34, 6.514, 8.082], [2.411, 8.58, 6.056], [6.914, 4.845, 7.25], [7.443, 1.156, 12.027], [8.411, 7.38, 7.788], [0.39, 9.546, 9.623], [7.226, 8.999, 12.1], [1.482, 2.655, 10.208], [0.404, 7.352, 8.185], [8.251, 6.157, 5.466], [1.647, 2.975, 7.263], [6.047, 0.08, 5.899], [3.986, 8.021, 13.456], [5.942, 1.275, 8.236], [7.244, 3.587, 15.686], [10.173, 9.781, 5.64], [5.886, 10.433, 9.146], [8.738, 3.546, 5.481], [4.694, 0.068, 10.299], [0.667, 8.96, 8.205], [5.209, 6.534, 18.631], [2.105, 9.996, 11.301], [2.628, 1.874, 13.344], [2.893, 4.26, 20.04], [2.816, 4.394, 22.157], [9.814, 4.387, 22.164], [1.065, 0.252, 21.866], [1.07, 6.977, 23.259], [7.96, 3.106, 19.441], [6.246, 9.532, 20.081], [8.068, 5.503, 21.879], [8.048, 9.566, 19.082], [8.068, 0.254, 21.873], [6.319, 5.833, 23.69], [1.049, 2.974, 21.675], [4.566, 1.724, 23.258], [9.789, 3.986, 19.942], [2.815, 0.584, 23.676], [2.584, 0.743, 16.09], [6.313, 3.022, 23.643], [7.767, 5.135, 15.911], [2.825, 8.277, 23.622], [4.584, 8.226, 21.67], [1.061, 1.725, 23.258], [6.513, 8.65, 17.872], [4.575, 6.979, 23.258], [8.862, 9.806, 17.049], [9.82, 8.274, 23.636], [3.976, 9.066, 17.491], [2.821, 5.837, 23.682], [2.808, 3.024, 23.625], [6.32, 9.639, 22.154], [9.842, 5.638, 18.435], [9.816, 0.579, 23.683], [4.569, 0.254, 21.864], [6.325, 8.275, 23.633], [9.296, 1.265, 17.018], [5.634, 9.209, 16.159], [6.319, 4.388, 22.166], [7.891, 4.954, 18.503], [4.392, 2.58, 19.594], [4.188, 3.72, 17.928], [4.34, 2.127, 16.534], [6.311, 0.579, 23.681], [5.266, 0.645, 15.454], [2.555, 3.303, 15.816], [8.064, 1.725, 23.266], [1.232, 4.591, 18.058], [9.816, 9.638, 22.156], [3.88, 8.655, 14.952], [9.823, 5.832, 23.687], [4.574, 2.975, 21.677], [10.528, 6.758, 19.731], [4.572, 5.501, 21.874], [4.539, 8.485, 19.411], [10.773, 4.3, 14.648], [2.965, 6.195, 16.576], [2.62, 1.716, 19.555], [9.807, 3.022, 23.641], [8.062, 2.972, 21.68], [2.818, 9.643, 22.15], [9.874, 9.471, 19.961], [1.066, 5.5, 21.873], [9.878, 8.182, 16.161], [0.958, 8.756, 17.648], [1.211, 3.018, 19.517], [8.681, 7.363, 17.853], [6.274, 7.29, 15.701], [6.835, 9.444, 14.531], [3.416, 5.553, 18.436], [6.209, 3.63, 20.022], [1.064, 8.224, 21.673], [8.072, 6.979, 23.265], [6.905, 6.513, 17.431], [8.074, 8.223, 21.675], [5.249, 7.14, 13.152], [10.651, 2.029, 18.121], [10.527, 6.283, 16.552], [8.13, 1.082, 18.931], [1.461, 1.936, 14.902], [7.908, 3.302, 14.218], [1.155, 8.386, 19.621], [9.607, 10.091, 11.644], [5.073, 1.345, 18.18], [7.113, 7.614, 13.652], [2.833, 7.147, 19.446], [1.517, 5.025, 16.026], [0.892, 8.874, 15.095], [10.184, 1.34, 15.233], [5.773, 0.475, 13.305], [7.12, 3.532, 11.905], [2.383, 9.251, 16.312], [9.005, 5.123, 14.078], [5.028, 2.662, 12.586], [7.453, 5.743, 12.979], [9.003, 7.249, 14.513], [5.669, 3.362, 15.689], [2.852, 9.514, 20.034]]}, "run_times": ["melt and quench of 2 cells with the learned potential PET-MAD, 64 runs (167 atoms): 2,192 to 5,399 s each on 4 vCPUs (AMD EPYC, Intel Xeon).", "r²SCAN relaxation, 127 runs (167 atoms): 117 to 1,279 s each on 16 vCPUs (AMD EPYC, Intel Xeon).", "HSE06 single point, 4 runs (167 atoms): 496 to 995 s each on 16 vCPUs (AMD EPYC, Intel Xeon)."]}